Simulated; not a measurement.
{"formula": "C18H11ClN2S", "space_group": "P-1", "property": "orbital make-up of the electronic states", "method": {"name": "r²SCAN+rVV10, with Löwdin's projections of the states", "program": "our DFT code", "known_error": "In our tests on 61 crystals, our DFT code and VASP agreed within 0.05 eV on a centre and 1 point on a share nine times in ten, but another choice of orbitals often changes a share by 10 to 60% of itself, and typically moves a centre by 0.1 eV, or by 0.3 for an early metal's d and 0.7 for a metal's p."}, "notes": ["Our DFT code projects the states on free atoms' orbitals, made orthogonal by Löwdin's method, and our own script averages over energy, so counts and shares are approximate.", "A shell's centre is the mean energy of the middle 80% of its filled states, over all its element's atoms, and its marks are the means around their 10% and 90% points. Its count includes its share of the bonds, so a formally empty shell has one too.", "What a shell has below the lowest energy that is counted, as in the 2s bands of N, O and F, is left out, so its count can be short.", "Energies are from the valence-band top, and states are counted down to −12 eV. A shell may have gaps between its marks, so its centre is a mean and needn't be a level. Weight in a distant band can pull a mark far out, and the centre too.", "The shares of the highest filled and the lowest empty state are means over any states that are degenerate with them. Those within 0.3 eV can differ, since a flatter band nearby can outweigh that state.", "The rest of the states lies in shells that aren't named, such as most elements' outer s, or in no orbital, as between the atoms.", "The remaining notes are on the crystal's structure and ground state.", "In a crystal of molecules, the gap in r²SCAN+rVV10 was typically 35 to 45% narrower than by G₀W₀ in our tests."], "structure": {"cell": {"a": 7.434, "b": 8.7, "c": 11.477, "alpha": 91.28, "beta": 102.82, "gamma": 99.39}, "sites": [["C", "2i", 0.0024, 0.0816, 0.1537], ["C", "2i", 0.0472, 0.6865, 0.7459], ["C", "2i", 0.0721, 0.2155, 0.2293], ["C", "2i", 0.0778, 0.6767, 0.087], ["C", "2i", 0.0809, 0.7399, 0.3269], ["C", "2i", 0.0877, 0.3308, 0.8748], ["C", "2i", 0.0884, 0.3002, 0.7558], ["C", "2i", 0.1881, 0.9532, 0.8988], ["C", "2i", 0.2372, 0.7216, 0.7996], ["C", "2i", 0.2463, 0.7186, 0.1704], ["C", "2i", 0.2503, 0.7508, 0.2911], ["C", "2i", 0.2553, 0.0558, 0.573], ["C", "2i", 0.3074, 0.8542, 0.8765], ["C", "2i", 0.3524, 0.2061, 0.431], ["C", "2i", 0.3466, 0.6158, 0.5246], ["C", "2i", 0.4265, 0.0962, 0.6538], ["C", "2i", 0.4313, 0.7982, 0.3767], ["C", "2i", 0.4714, 0.7386, 0.4906], ["H", "2i", -0.008, 0.584, 0.6854], ["H", "2i", 0.075, 0.6505, -0.0061], ["H", "2i", 0.0793, 0.7648, 0.4196], ["H", "2i", 0.0963, 0.0053, 0.1364], ["H", "2i", 0.1409, 0.9776, 0.5969], ["H", "2i", 0.2189, 0.3092, 0.7274], ["H", "2i", 0.2422, 0.0575, 0.9576], ["H", "2i", 0.3295, 0.6446, 0.7814], ["H", "2i", 0.3764, 0.7228, 0.1415], ["H", "2i", 0.4558, 0.8799, 0.9184], ["H", "2i", 0.4499, 0.045, 0.7396], ["N", "2i", 0.2185, 0.1075, 0.4627], ["N", "2i", 0.2509, 0.5114, 0.553], ["S", "2i", 0.3167, 0.2719, 0.2851], ["Cl", "2i", 0.3004, 0.3809, 0.9783]], "relaxed_in": "r²SCAN+rVV10", "starting_structure": "a measured one from the Crystallography Open Database"}, "values": {"filled_shells": {"C 2p": {"electrons_per_atom": 2.8, "centre_eV": -4.77, "lower_mark_eV": -9.5, "upper_mark_eV": -1.0}, "H 1s": {"electrons_per_atom": 0.7, "centre_eV": -5.73, "lower_mark_eV": -9.8, "upper_mark_eV": -3.0}, "N 2p": {"electrons_per_atom": 3.6, "centre_eV": -3.23, "lower_mark_eV": -7.7, "upper_mark_eV": -0.8}, "S 3p": {"electrons_per_atom": 3.9, "centre_eV": -2.58, "lower_mark_eV": -6.8, "upper_mark_eV": -0.1}, "Cl 3p": {"electrons_per_atom": 5.1, "centre_eV": -3.26, "lower_mark_eV": -6.6, "upper_mark_eV": -1.5}}, "shares_within_0.3_eV_of_the_valence_band_top_percent": {"S 3p": 52, "C 2p": 37, "N 2p": 9, "the rest": 2}, "shares_within_0.3_eV_of_the_conduction_band_bottom_percent": {"C 2p": 76, "N 2p": 18, "Cl 3p": 1, "the rest": 4}, "shares_of_the_highest_filled_state_percent": {"C 2p": 45, "S 3p": 43, "N 2p": 9, "the rest": 2}, "shares_of_the_lowest_empty_state_percent": {"C 2p": 78, "N 2p": 17, "Cl 3p": 1, "the rest": 4}}, "ground_state": {"method": "r²SCAN+rVV10", "program": "our DFT code", "energy_above_hull_meV_per_atom": 284, "magnetic_order": "none"}, "notes_on_the_results": {"notes": ["The remaining notes are on the crystal's structure and ground state.", "Its volume ends 6% smaller than in the measured structure from which it began. The calculation leaves out thermal and zero-point expansion."]}, "run_times": {"this_property": ["Our DFT code, r²SCAN+rVV10 single point with density of states (66 atoms, 36 k-points, 280-point k-mesh for the density of states): 2.8 min on 16 vCPUs (AMD EPYC)."]}}